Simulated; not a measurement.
{"step": "CH3CH(CH3)NCHCNC(CH3)CH3* → CH3CH(CH3)NCHCNC(CH2)CH3* + H*", "face": "Ni(111)", "about": "Part of a network of reactions for the thermal atomic layer deposition of Ni on itself. The slab was cut from the crystal at rev-vdW-DF2's lattice (a = 3.497 Å), and is 6.1 Å thick, with its lowest 50% of atoms held. It's a magnet in rev-vdW-DF2, with up to 0.7 μB on an atom, and the learned potentials that proposed its structures take no spin. In rev-vdW-DF2's tests of this slab with Cl, CO and an adatom, a finer k-mesh than the energies' moved an energy of adsorption by up to 0.01 eV (0.8%), a wider cell (where the site was the same) by 0.007 eV (0.4%), and more held layers by 0.01 eV (0.6%), where the percentages are of those energies' mean size. r²SCAN+rVV10 makes the clean slab a stronger magnet than rev-vdW-DF2 does (0.81 μB an atom against 0.65), and can stand apart on it: counted from CH₄ and H₂, it puts a C atom 0.48 eV higher, against at most 0.13 on the pure metals without spin.", "method": "Plane-wave PAW DFT in our DFT code. rev-vdW-DF2 made the structures and vibrations, from starts that learned potentials proposed, and r²SCAN+rVV10, optB88-vdW and RPBE are single points on those structures. optB88-vdW is close kin to rev-vdW-DF2, so their agreement shows little, and RPBE has no dispersion, so it binds large fragments too weakly. A star marks what is adsorbed. Each fragment is alone in its cell on a clean face, where a film that grows is crowded and rough. Energies are electronic, with no zero-point energy unless they say so. The slab is Ni100, with its lowest 50 atoms held, in a cell of 1.32 nm² by 22.5 Å, with a dipole correction. Its k-mesh is 2×2 shifted for structures and 2×2 shifted for energies, which are extrapolated from a Gaussian smearing of 0.2 eV. Each energy had a search for lower electronic states. rev-vdW-DF2's also tested for a magnet, and the other methods have spin only where it found one. Wavenumbers are with the slab held still, so by the reduced mass the stretch of a bond to one of its atoms is too low, by up to about half where that atom is much the lighter. Reactants and products are each at their lowest found, and apart, from runs that aren't among those timed here. Atoms count as bonded within 1.22 times the sum of their covalent radii plus 0.1 Å, and hollows of different stacking aren't told apart.", "search": "The learned potential PET-MAD began 18 scans and 40 guesses with the bonds half made, and refined the lowest, which it also tried at 24 other places. Another learned potential climbed from 32 copies of the lowest tops. DFT tried 3 of the lowest paths, and a lower one may exist. Moves between sites and conformers are taken to be faster than the step. One calculator jumped between all these structures, which is the likely cause of any warning on its trajectory's energy.", "known_errors": ["Against 15 barriers of small molecules on Ru, Rh, Ir and NiAl, derived from measurements (three are those of functionals that match molecular beams, one of them RPBE), the mean absolute error was 0.41 eV (46% of the mean size) in rev-vdW-DF2, 0.50 (55%) in r²SCAN+rVV10, 0.35 (39%) in optB88-vdW and 0.16 (18%) in RPBE. On average rev-vdW-DF2 put the 7 from the gas 0.56 eV (77%) too low, the 5 splittings on the surface 0.29 eV (31%) too low and the 3 recombinations 0.28 eV (22%) too high. In rev-vdW-DF2, 29 differences between them of over 0.2 eV (0.87 on average) were 58% off, and 86% had the right sign. So rev-vdW-DF2 missed our pass mark (0.2 eV and 25%, with differences under 50% off and 85% right in sign). RPBE met it. Trends between faces are barely tested. No measured case had a halogen, a precursor or a large ligand, or was on Mo or a silicide.", "A random 162 steps were searched again on PET-MAD alone, about three times as hard and from another seed. In rev-vdW-DF2 its top was over 0.1 eV lower (about 14% of a typical barrier) in 24, and that much higher in 11. Only 10 of the lower ones were converged saddles that lead to the products, and those were at most 0.5 eV lower.", "As a test of the program alone, VASP made r²SCAN+rVV10 single points on the same structures for 1099 steps of smaller fragments without spin. Its barriers differed from our DFT code's by a mean 0.004 eV (0.6% of their mean size), and by at most 0.03."], "outcome": "The top is a saddle that was converged on DFT's forces, with a negative curvature along its mode. DFT relaxations from its two sides gave the structures before and after it. Those could stop at 0.05 eV/Å, so either may be a shelf and no true minimum.", "top_above_the_reactants_eV": {"rev-vdW-DF2": 0.81, "r²SCAN+rVV10": 0.81, "optB88-vdW": 0.92, "RPBE": 1.24, "range": "0.43 eV, 46% of their mean size (0.11 eV without RPBE)"}, "reaction_energy_eV": {"rev-vdW-DF2": 0.05, "r²SCAN+rVV10": 0.0, "optB88-vdW": 0.2, "RPBE": 0.59, "range": "0.59 eV, 281% of their mean size (0.20 eV without RPBE)", "signs": "too near zero to tell"}, "rates": {"about": "By transition-state theory, at kT/h over the highest in free energy of the top and the two sides, with no tunnelling, diffusion or count of equivalent paths. Where two fragments meet, a constant is per site, and is to be multiplied by both coverages. The adsorbate's atoms vibrate harmonically on a rigid slab, with imaginary modes and those under 50 cm⁻¹ raised to that, which understates the entropy of what is loosely bound.", "°C": [200, 300, 400], "forward": {"rev-vdW-DF2_zero_point_change_to_the_top_eV": -0.18, "rev-vdW-DF2_prefactor_over_the_top_at_300_°C_per_s": "5.9e+11", "log10_rate_constant_per_s": {"rev-vdW-DF2": [5.0, 6.2, 7.1], "r²SCAN+rVV10": [5.0, 6.2, 7.0], "optB88-vdW": [3.8, 5.2, 6.2], "RPBE": [0.4, 2.4, 3.9], "range": [4.6, 3.8, 3.2], "range_without_RPBE": [1.2, 1.0, 0.9]}}, "backward": {"rev-vdW-DF2_zero_point_change_to_the_top_eV": -0.01, "rev-vdW-DF2_prefactor_over_the_top_at_300_°C_per_s": "1.2e+13", "log10_rate_constant_per_s": {"rev-vdW-DF2": [5.0, 6.5, 7.5], "r²SCAN+rVV10": [4.4, 6.0, 7.1], "optB88-vdW": [5.3, 6.8, 7.7], "RPBE": [6.2, 7.5, 8.3], "range": [1.8, 1.5, 1.2], "range_without_RPBE": [0.9, 0.8, 0.6]}}}, "in_rev-vdW-DF2": {"apart": {"CH3CH(CH3)NCHCNC(CH3)CH3*": "N to 1 Ni; C to 2 Ni; C to 1 Ni; N to 2 Ni", "CH3CH(CH3)NCHCNC(CH2)CH3*": "C to 2 Ni (×2); C to 1 Ni (×2); N to 1 Ni; N to 2 Ni", "H*": "H to 3 Ni"}, "along_the_path": {"before": {"eV_against_the_top_on_the_structures_mesh": -0.81, "parting_C1–H4_Å": 1.1, "bonded": "N to 1 Ni; C to 2 Ni; C to 1 Ni; N to 2 Ni"}, "top": {"eV_against_the_top_on_the_structures_mesh": 0.0, "parting_C1–H4_Å": 1.42, "bonded": "C to 1 Ni (×3); H to 1 Ni; N to 1 Ni; C to 3 Ni; N to 2 Ni"}, "after": {"eV_against_the_top_on_the_structures_mesh": -0.4, "parting_C1–H4_Å": 2.32, "bonded": "C to 1 Ni (×3); H to 3 Ni; N to 1 Ni; C to 3 Ni; N to 2 Ni"}}, "at_the_top": {"bonds_to_the_slab_Å": {"C1–Ni(s)": [2.16], "H4–Ni(s)": [1.64], "C5–Ni(s)": [2.18], "N10–Ni(s)": [1.97], "C11–Ni(s)": [1.89, 2.04, 2.34], "C12–Ni(s)": [2.04], "N14–Ni(s)": [1.93, 1.99]}, "own_bonds_Å": {"C1–C5": 1.46, "C5–C6": 1.51, "C5–N10": 1.38, "N10–C11": 1.39, "C11–C12": 1.44, "C12–N14": 1.41, "N14–C15": 1.5, "C15–C17": 1.53, "C15–C21": 1.53}, "bader_charge_e": -0.81, "bader_charges_e": {"C1": -0.11, "C5": 0.36, "C6": 0.02, "N10": -1.04, "C11": 0.13, "C12": 0.28, "N14": -0.99, "C15": 0.32, "C17": 0.02, "C21": 0.01}, "work_function_eV": {"clean": 5.34, "with_it": 4.26}, "d_band_centre_of_the_bonded_atoms_when_clean_eV": -1.46, "moment_of_the_cell_μB": {"clean": 64.57, "with_it": 62.0}, "largest_move_of_a_slab_atom_Å": 0.27, "wavenumbers_cm-1": "737i 73 78 89 96 137 174 191 197 212 220 236 250 271 309 336 371 391 415 424 442 473 522 553 581 600 787 816 836 885 900 910 922 965 988 1026 1051 1061 1101 1107 1130 1151 1178 1236 1281 1300 1315 1329 1342 1351 1362 1392 1414 1421 1425 1428 1441 1444 1449 2848 2909 2931 2934 2976 2990 2996 3000 3003 3008 3013 3013 3068", "structure_Å": "C1 0.00 0.00 2.31; H2 0.97 -0.47 2.50; H3 -0.80 -0.38 2.96; H4 -0.38 -0.82 1.22; C5 0.00 1.46 2.17; C6 -1.11 2.22 2.86; H7 -1.17 3.25 2.49; H8 -0.88 2.25 3.94; H9 -2.08 1.72 2.72; N10 1.15 2.19 1.95; C11 2.32 1.63 1.45; C12 3.57 2.16 1.92; H13 3.55 2.89 2.74; N14 4.80 1.56 1.60; C15 5.71 1.25 2.75; H16 6.61 0.80 2.28; C17 5.05 0.20 3.65; H18 5.76 -0.11 4.43; H19 4.77 -0.68 3.06; H20 4.15 0.61 4.14; C21 6.14 2.50 3.51; H22 6.88 2.22 4.27; H23 6.60 3.23 2.83; H24 5.30 2.99 4.03; Ni(s) -0.46 0.51 0.26; Ni(s) 0.75 2.70 0.09; Ni(s) 2.13 0.43 0.01; Ni(s) 3.21 2.74 -0.01; Ni(s) 4.58 0.41 0.06; Ni(s) 5.67 2.60 0.14"}}, "notes": ["Whatever has over nine atoms other than H is in a wider cell than the rest. Each energy is taken against its own cell's clean slab."], "doubts": ["Some of these results are doubtful; see the notes after them."], "notes_on_the_results": {"doubts": ["CH3CH(CH3)NCHCNC(CH2)CH3* changes the cell's moment by -2.5 μB in rev-vdW-DF2, but by -0.4 in r²SCAN+rVV10, so their magnetic states may differ."]}, "run_times": ["a search for a fragment's poses with the learned potential PET-MAD (124 atoms): 1,522 s on 16 vCPUs (Intel Xeon).", "a search for a step's saddles with the learned potential PET-MAD (124 atoms): 792 s on 16 vCPUs (Intel Xeon).", "rev-vdW-DF2 search for a saddle and its ends in our DFT code, with the learned potential PET-MAD choosing the steps (124 atoms): 4,118 s on 16 vCPUs (AMD EPYC).", "rev-vdW-DF2 relaxation of a slab in our DFT code (100 atoms): 535 s on 16 vCPUs (Intel Xeon).", "rev-vdW-DF2 single point on a slab in our DFT code, with a search for lower electronic states, 3 runs (100 to 124 atoms): 256 to 334 s each on 16 vCPUs (AMD EPYC, Intel Xeon).", "r²SCAN+rVV10 single point on a slab in our DFT code, with a search for lower electronic states, 2 runs (100 to 124 atoms): 543 to 763 s each on 16 vCPUs (AMD EPYC).", "optB88-vdW single point on a slab in our DFT code, with a search for lower electronic states, 2 runs (100 to 124 atoms): 272 to 924 s each on 16 vCPUs (AMD EPYC, Intel Xeon).", "RPBE single point on a slab in our DFT code, with a search for lower electronic states, 2 runs (100 to 124 atoms): 223 to 229 s each on 16 vCPUs (AMD EPYC).", "searches for saddles and their ends with a learned potential, and not DFT (124 atoms): 23 s on one shared H100.", "rev-vdW-DF2 force constants of an adsorbate by finite differences in our DFT code, 4 runs (124 atoms): 2,213 to 5,656 s each on 16 vCPUs (AMD EPYC, Intel Xeon)."]}